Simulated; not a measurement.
{"formula": "ScGa3N4", "space_group": "Cm", "property": "orbital make-up of the electronic states", "method": {"name": "r²SCAN, with Löwdin's projections of the states", "program": "our DFT code", "known_error": "In our tests on 61 crystals, our DFT code and VASP agreed within 0.05 eV on a centre and 1 point on a share nine times in ten, but another choice of orbitals often changes a share by 10 to 60% of itself, and typically moves a centre by 0.1 eV, or by 0.3 for an early metal's d and 0.7 for a metal's p."}, "notes": ["Our DFT code projects the states on free atoms' orbitals, made orthogonal by Löwdin's method, and our own script averages over energy, so counts and shares are approximate.", "A shell's centre is the mean energy of the middle 80% of its filled states, over all its element's atoms, and its marks are the means around their 10% and 90% points. Its count includes its share of the bonds, so a formally empty shell has one too.", "What a shell has below the lowest energy that is counted, as in the 2s bands of N, O and F, is left out, so its count can be short.", "Energies are from the valence-band top, and states are counted down to −12 eV, or −17 for Ga 4s. A shell may have gaps between its marks, so its centre is a mean and needn't be a level. Weight in a distant band can pull a mark far out, and the centre too.", "The shares of the highest filled and the lowest empty state are means over any states that are degenerate with them. Those within 0.3 eV can differ, since a flatter band nearby can outweigh that state.", "The d shell of Sc is wide enough to take in part of the neighbours' states, so its weight in the filled states can be too high.", "The remaining notes are on the crystal's structure and ground state.", "The gap in r²SCAN is typically 20 to 30% too narrow, by our tests."], "caution": "Some of these results are doubtful; see the notes after them.", "structure": {"cell": {"a": 11.922, "b": 3.263, "c": 5.664, "beta": 118.33}, "sites": [["Sc", "2a", 0, 0, 0], ["Ga", "2a", 0.2433, 0, 0.9038], ["Ga", "2a", 0.4974, 0, 0.4916], ["Ga", "2a", 0.7493, 0, 0.4161], ["N", "2a", 0.057, 0, 0.7067], ["N", "2a", 0.3067, 0, 0.3015], ["N", "2a", 0.5645, 0, 0.242], ["N", "2a", 0.8014, 0, 0.8011]], "relaxed_in": "r²SCAN", "starting_structure": "an ordered model of a disordered alloy, made by putting other elements into a structure from the Materials Project or the Crystallography Open Database and relaxing it with the learned potential PET-OMat"}, "values": {"filled_shells": {"Sc 3d": {"electrons_per_atom": 1.4, "centre_eV": -2.01, "lower_mark_eV": -6.0, "upper_mark_eV": -0.4}, "Ga 4s": {"electrons_per_atom": 0.8, "centre_eV": -6.95, "lower_mark_eV": -15.0, "upper_mark_eV": -3.1}, "Ga 4p": {"electrons_per_atom": 1.0, "centre_eV": -3.26, "lower_mark_eV": -9.5, "upper_mark_eV": -1.1}, "N 2p": {"electrons_per_atom": 4.3, "centre_eV": -2.06, "lower_mark_eV": -5.1, "upper_mark_eV": -0.4}}, "shares_within_0.3_eV_of_the_valence_band_top_percent": {"N 2p": 87, "Sc 3d": 6, "Ga 4p": 3, "the rest": 4}, "shares_within_0.3_eV_of_the_conduction_band_bottom_percent": {"Ga 4s": 32, "N 2p": 6, "Ga 4p": 5, "Sc 3d": 1, "the rest": 56}, "shares_of_the_highest_filled_state_percent": {"N 2p": 90, "Sc 3d": 4, "Ga 4p": 2, "the rest": 4}, "shares_of_the_lowest_empty_state_percent": {"Ga 4s": 35, "Ga 4p": 3, "N 2p": 1, "Sc 3d": 1, "the rest": 60}}, "ground_state": {"method": "r²SCAN", "program": "our DFT code", "energy_above_hull_meV_per_atom": 135, "magnetic_order": "none"}, "notes_on_the_results": {"notes": ["The rest of the states lies in shells that aren't named, such as most elements' outer s, or in no orbital, as between the atoms. At the conduction-band bottom it is so large that the named shells are a poor description. Most metals' empty p shells aren't projected on, so their neighbours' counts and shares take in part of that weight."]}, "run_times": {"this_property": ["Our DFT code, r²SCAN single point with density of states (8 atoms, 320 k-points, 3,564-point k-mesh for the density of states): 26 s on 16 vCPUs (AMD EPYC)."]}}